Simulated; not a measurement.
{"formula": "Ba2AuIn", "space_group": "P2_1/m", "property": "plasma frequency and Fermi velocity", "method": {"name": "r²SCAN", "program": "The DFT code and BoltzTraP2 26.3.1", "known_error": "In our tests on 28 metals, its plasma frequencies missed the measured ones by 13% in the median and were mostly too high, most of all in the magnets Fe and FeSn, at 1.7 and 2.6 times the measured."}, "notes": ["BoltzTraP2 interpolated the bands from 11213 irreducible k-points. The sums over the Fermi surface are at 300 K, without spin–orbit coupling. The plasma frequency is Drude's, unscreened. All electrons are taken to have one mean free path λ, which isn't calculated. Correlations that make electrons heavier are left out."], "structure": {"cell": {"a": 6.37, "b": 5.079, "c": 9.548, "beta": 103.32}, "sites": [["Ba", "2e", 0.2148, 0.25, 0.4396], ["Ba", "2e", 0.7219, 0.25, 0.9195], ["Au", "2e", 0.1677, 0.25, 0.7826], ["In", "2e", 0.6663, 0.25, 0.2722]], "relaxed_in": "r²SCAN", "starting_structure": "a calculated one from the Alexandria database"}, "values": {"plasma_frequency_eV": 1.39, "rms_fermi_velocity_1e5_m_per_s": 2.96, "resistivity_times_mean_free_path_1e-16_ohm_m2": 86.9, "lowest_plasma_frequency_eV": 0.77, "highest_plasma_frequency_eV": 1.97, "resistivity_times_mean_free_path_along_best_axis_1e-16_ohm_m2": 47.6, "resistivity_times_mean_free_path_along_worst_axis_1e-16_ohm_m2": 206}, "ground_state": {"method": "r²SCAN", "program": "dft", "energy_above_hull_meV_per_atom": 61, "magnetic_order": "none"}, "notes_on_the_results": {"notes": ["The plasma frequency is 1.97 eV along b, 1.15 at 17° from [101] and 0.77 at 6° from [10−1], with a root mean square of 1.39. On their own k-mesh, these sums have 0.32 states per eV and atom at the Fermi level.", "The resistivity times λ is 47.6 × 10⁻¹⁶ Ω m² along b, 116 at 19° from [101] and 206 at 4° from [10−1], with a harmonic mean of 86.9."]}, "run_times": {"this_property": ["r²SCAN single point with band energies, 18 runs (8 atoms, 144 k-points): from 14 s (bands at 78 k-points) to 2.3 min (bands at 1,868 k-points) on 16 vCPUs, summing to 17 min.", "BoltzTraP2, band interpolation and Boltzmann transport, 4 runs (8 atoms, 7 bands): from 4 s (78 irreducible k-points) to 16 s (1,470 irreducible k-points) on 4 vCPUs (AMD EPYC), summing to 29 s.", "BoltzTraP2, band interpolation and Boltzmann transport, 2 runs (8 atoms, 7 bands): 39 s (4,074 irreducible k-points) and 10 min (11,213 irreducible k-points) on 32 vCPUs.", "Together these used 10 vCPU-hours."]}}